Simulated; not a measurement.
{"step": "RuOF4* → RuOF3* + F*", "covered_by": "C2H5*, 5 in the cell, or 4.9 a nm²", "face": "Ru(0001)", "about": "Part of a network of reactions for the thermal atomic layer deposition of Ru on itself. The slab was cut from the crystal at rev-vdW-DF2's lattice (a = 2.711, c = 4.276 Å), and is 6.4 Å thick, with its lowest 50% of atoms held. In rev-vdW-DF2's tests of this slab with Cl, CO and an adatom, a finer k-mesh than the energies' moved an energy of adsorption by up to 0.01 eV (0.5%), a wider cell (where the site was the same) by 0.01 eV (0.6%), and more held layers by 0.07 eV (3.3%), where the percentages are of those energies' mean size.", "method": "Plane-wave PAW DFT in our DFT code. rev-vdW-DF2 made the structures and vibrations, from starts that learned potentials proposed, and r²SCAN+rVV10, optB88-vdW and RPBE are single points on those structures. optB88-vdW is close kin to rev-vdW-DF2, so their agreement shows little. RPBE has no dispersion, so it binds large fragments too weakly, to the slab and to each other. A star marks what is adsorbed. Energies are electronic, with no zero-point energy unless they say so. PET-MAD ran with D3 dispersion. The slab is Ru64, with its lowest 32 atoms held, in a cell of 1.02 nm² by 25 Å, with a dipole correction. Its k-mesh is 2×2 shifted for structures and 3×3 shifted for energies, which are extrapolated from a Gaussian smearing of 0.2 eV. Each energy had a search for lower electronic states. rev-vdW-DF2's also tested for a magnet, and the other methods have spin only where it found one. In a bond or a structure the slab's atoms are marked (s) and the layer's (l), and z is from the slab's highest atom under the layer alone. Atoms count as bonded within 1.22 times the sum of their covalent radii plus 0.1 Å, and hollows of different stacking aren't told apart. Wavenumbers are with the slab held still, so by the reduced mass the stretch of a bond to one of its atoms is too low, by up to about half where that atom is much the lighter. The layer is held still too, so the stretch of a heavy atom's bond to one of its light atoms can be several times too low. The layer's copies are spectators, and whatever the equation names is added to them. Every structure has that same count, which stay whole on the slab but are arranged anew, and its energy is taken against the layer alone, as its own search arranged it, which needn't be the lowest way. What is added can squeeze the spectators into the rest of a small cell, which can cost more than on a wide face at this coverage. Only a metal atom that is added, bare or in a complex, may bond to spectators, and not if one of its ligands is their like. Any other bond to one counts as another species, and so as another step. Whether such a layer would form, or last at a process's temperature, isn't tested here. Each reactant and product is at its lowest found, in a cell of its own with the whole layer. But RuOF4* was sought by landing the free molecule, so a lower form may lie behind a barrier. A path may pass through such a form, and the values still count from the given one.", "the_layer_alone_in_rev-vdW-DF2": {"copies_by_their_bonds": {"C to 3 Ru; H to 1 Ru": 2, "C to 2 Ru": 1, "C to 3 Ru; H to 1 Ru (×2)": 1, "C to 1 Ru": 1}}, "search": "The learned potential PET-MAD began 18 scans and 40 guesses with the bonds half made, tried tops in 64 further arrangements of the spectators, and refined the lowest. DFT tried 3 of its lowest paths, and a lower one may exist. Moves between sites, of the spectators too, are taken to be faster than the step.", "known_errors": ["Against 15 barriers of small molecules on Ru, Rh, Ir and NiAl, derived from measurements (three are those of functionals that match molecular beams, one of them RPBE), the mean absolute error was 0.41 eV (46% of the mean size) in rev-vdW-DF2, 0.50 (55%) in r²SCAN+rVV10, 0.35 (39%) in optB88-vdW and 0.16 (18%) in RPBE. On average rev-vdW-DF2 put the 7 from the gas 0.56 eV (77%) too low, the 5 splittings on the surface 0.29 eV (31%) too low and the 3 recombinations 0.28 eV (22%) too high. In rev-vdW-DF2, 29 differences between them of over 0.2 eV (0.87 on average) were 58% off, and 86% had the right sign. So rev-vdW-DF2 missed our pass mark (0.2 eV and 25%, with differences under 50% off and 85% right in sign). RPBE met it. Trends between faces are barely tested. No measured case had a halogen, a precursor or a large ligand, or was on Mo or a silicide.", "In all 26 whole reactions that were checked against tabulated enthalpies (of metal halides, carbonyls and RuO₄), all four methods put the way from the gaseous precursor to the film too far uphill, by a mean 1.6 to 1.9 eV a molecule (47% to 57% of the mean size). Their spread doesn't show this error, and how it's shared among the steps is unknown.", "That check is of clean faces. Among spectators only two values were checked, water's binding among O on Ru and CO's barrier to burning among O on Rh (with 0.44 of a layer, against the measured 0.5), and the mean absolute error was 0.18 eV (20% of the mean size) in rev-vdW-DF2, 0.33 (37%) in r²SCAN+rVV10, 0.18 (21%) in optB88-vdW and 0.27 (30%) in RPBE. These are too few for a pass.", "A lower arrangement may exist. A fragment that is no step's reactant has seldom had such a start.", "Of 161 random states and tops on covered faces, a search twice as long from another seed found one lower by over 0.1 eV for 29 (18%), by 1.12 eV at most, and only a higher one for 25. It found one for 1 of the 2 that had none.", "In 14 random cases with no spin in the narrower cells, VASP's r²SCAN+rVV10 gave the saddles' heights over their two ends within 0.008 eV of this program's on average (1.0% of their mean size), and 0.04 eV at worst."], "outcome": "On the lowest proposed path DFT found no saddle, and its start relaxed straight to the products. The top is no stationary point: DFT relaxed it with its reacting coordinates held where PET-MAD's path was highest, and with springs on any other bond within the adsorbate that was about to part.", "top_above_the_reactants_eV": {"covered": {"rev-vdW-DF2": 0.35, "r²SCAN+rVV10": 0.58, "optB88-vdW": 0.34, "RPBE": 0.19, "range": "0.39 eV, 107% of their mean size (0.24 eV without RPBE)"}, "clean": {"rev-vdW-DF2": 0.25, "r²SCAN+rVV10": 0.31, "optB88-vdW": 0.24, "RPBE": 0.14}}, "top_above_the_free_molecule_eV": {"covered": {"rev-vdW-DF2": -4.36, "r²SCAN+rVV10": -5.02, "optB88-vdW": -4.6, "RPBE": -2.18, "range": "2.84 eV, 70% of their mean size (0.66 eV without RPBE)", "signs": "agree"}, "clean": {"rev-vdW-DF2": -4.36, "r²SCAN+rVV10": -5.1, "optB88-vdW": -4.45, "RPBE": -2.84}}, "rates": {"about": "By transition-state theory, at kT/h over the highest in free energy of the top and the two sides, with no tunnelling, diffusion or count of equivalent paths. Where two fragments meet, a constant is per site, and is to be multiplied by both coverages. The adsorbate's atoms vibrate harmonically on a rigid slab, with imaginary modes and those under 50 cm⁻¹ raised to that, which understates the entropy of what is loosely bound. They leave out the layer's own vibrations and the entropy of its arrangements. The products apart have no energy here, so no rise to them is counted.", "°C": [200, 300, 400], "forward": {"rev-vdW-DF2_zero_point_change_to_the_top_eV": -0.01, "rev-vdW-DF2_prefactor_over_the_top_at_300_°C_per_s": "6.9e+12", "log10_rate_constant_per_s": {"rev-vdW-DF2": [9.2, 9.8, 10.3], "r²SCAN+rVV10": [6.8, 7.9, 8.6], "optB88-vdW": [9.3, 9.9, 10.4], "RPBE": [10.9, 11.3, 11.5], "range": [4.1, 3.4, 2.9], "range_without_RPBE": [2.5, 2.0, 1.8]}}, "from_the_gas": {"about": "Of an ideal gas that is trapped at every collision, and then either leaves or takes this step, on 15 sites a nm². It assumes a free way to where the path begins, which may be a ready hole in the layer, so the real chance may be orders of magnitude lower.", "collisions_per_site_and_s_at_10_Pa": [5800.0, 5300.0, 4900.0], "log10_chance_per_collision_if_the_way_in_is_free": {"rev-vdW-DF2": [0.0, 0.0, 0.0], "r²SCAN+rVV10": [0.0, 0.0, 0.0], "optB88-vdW": [0.0, 0.0, 0.0], "RPBE": [0.0, 0.0, 0.0], "range": [0.0, 0.0, 0.0], "range_without_RPBE": [0.0, 0.0, 0.0]}}}, "in_rev-vdW-DF2": {"apart": {"RuOF4*": "Ru to 3 Ru; F to 1 Ru (×3); O to 3 Ru"}, "along_the_path": {"top": {"eV_against_the_top_on_the_structures_mesh": 0.0, "parting_Ru1–F3_Å": 2.64, "bonded": "Ru to 3 Ru; F to 1 Ru (×3); O to 1 Ru"}, "after": {"eV_against_the_top_on_the_structures_mesh": -0.13, "parting_Ru1–F3_Å": 3.29, "bonded": "Ru to 3 Ru; F to 1 Ru (×3); O to 1 Ru"}}, "at_the_top": {"bonds_to_the_slab_Å": {"Ru1–Ru(s)": [2.48, 2.72, 2.79], "F2–Ru(s)": [2.18], "F3–Ru(s)": [2.03], "F5–Ru(s)": [2.1], "O6–Ru(s)": [1.92]}, "own_bonds_Å": {"Ru1–F2": 2.1, "Ru1–F4": 1.91, "Ru1–F5": 2.01, "Ru1–O6": 1.85}, "bader_charge_e": -1.9, "bader_charges_e": {"Ru1": 1.33, "F2": -0.64, "F3": -0.65, "F4": -0.58, "F5": -0.6, "O6": -0.76}, "work_function_eV": {"the_layer_alone": 3.69, "with_it": 5.05}, "wavenumbers_cm-1": "34 81 107 139 144 154 173 202 255 267 300 330 372 393 459 503 566 627", "to_the_nearest_spectators_Å": ["O6–H(l) 2.16", "F5–H(l) 2.25", "F3–H(l) 2.55"], "structure_Å": "Ru1 0.00 0.00 2.03; F2 1.77 1.12 2.04; F3 -0.03 -2.64 1.93; F4 0.30 -0.46 3.86; F5 -1.83 -0.84 2.10; O6 -0.68 1.71 1.86; Ru(s) -0.41 1.71 -0.04; Ru(s) 1.06 -0.76 -0.08; Ru(s) -1.75 -0.75 -0.01; Ru(s) 2.31 1.60 -0.02; Ru(s) -0.36 -3.05 -0.04; H(l) -1.84 3.22 2.87; H(l) -2.65 0.96 3.16; H(l) -1.84 -4.39 2.32"}}, "doubts": ["The barrier to getting through the layer from the gas has no estimate here, and may be what limits this step."], "notes_on_the_results": {"doubts": ["Another path has a saddle in rev-vdW-DF2, at +0.12 eV from this top."]}, "run_times": ["a search for a fragment's layers with the learned potential PET-MAD (141 atoms): 2,943 s on 16 vCPUs (AMD EPYC).", "anneals by molecular dynamics, and relaxations with a learned potential, and not DFT (99 atoms): 108 s on one shared H100.", "relaxations with a learned potential, and not DFT (99 atoms): 2 s on one shared H100.", "rev-vdW-DF2 relaxation of a slab in our DFT code, 5 runs (99 atoms): 84 to 169 s each on 16 vCPUs (AMD EPYC).", "rev-vdW-DF2 single point on a slab in our DFT code, with a search for lower electronic states, 3 runs (99 to 105 atoms): 53 to 320 s each on 16 vCPUs (AMD EPYC, Intel Xeon).", "a search for a fragment's poses with the learned potential PET-MAD (70 atoms): 624 s on 16 vCPUs (AMD EPYC).", "a search for a step's saddles with the learned potential PET-MAD, 2 runs (70 to 105 atoms): 890 to 1,549 s each on 16 vCPUs (AMD EPYC, Intel Xeon).", "a search for a fragment's poses among spectators with the learned potential PET-MAD (105 atoms): 1,354 s on 16 vCPUs (Intel Xeon).", "rev-vdW-DF2 search for a saddle and its ends in our DFT code, with the learned potential PET-MAD choosing the steps (105 atoms): 1,329 s on 16 vCPUs (AMD EPYC).", "r²SCAN+rVV10 single point on a slab in our DFT code, with a search for lower electronic states, 2 runs (99 to 105 atoms): 129 to 184 s each on 16 vCPUs (AMD EPYC).", "optB88-vdW single point on a slab in our DFT code, with a search for lower electronic states, 2 runs (99 to 105 atoms): 46 to 95 s each on 16 vCPUs (AMD EPYC, Intel Xeon).", "RPBE single point on a slab in our DFT code, with a search for lower electronic states, 2 runs (99 to 105 atoms): 39 to 47 s each on 16 vCPUs (AMD EPYC).", "rev-vdW-DF2 force constants of an adsorbate by finite differences in our DFT code (105 atoms): 545 s on 16 vCPUs (AMD EPYC)."]}